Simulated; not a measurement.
{"formula": "Y2NiCuC", "space_group": "P4/mmm", "property": "electric field gradients and quadrupole couplings", "method": {"name": "r²SCAN", "program": "our DFT code", "known_error": "In our tests on 74 crystals, 83 quadrupole couplings of various elements lay typically 10% from the measured ones, and within 25% four times in five, though small ones can be far off."}, "notes": ["The gradients are for atoms at rest. Vzz is the tensor's principal value of largest size. A coupling is the size of eQVzz/h, for the isotope's tabulated quadrupole moment Q (Stone, IAEA, INDC(NDS)-0833, 2021).", "The gradient at Ni is less sure than the known error says. In our repeats of gradients over 0.3 × 10²¹ V/m² that passed our other checks, our DFT code's and VASP's sizes differed by over a quarter at 17 of 48 sites of Ni and 12 of 44 of Ir, against 4% of all others."], "caution": "Some of these results are doubtful; see the notes after them.", "structure": {"cell": {"a": 4.943, "c": 3.612}, "sites": [["Y", "2e", 0, 0.5, 0.5], ["Ni", "1a", 0, 0, 0], ["Cu", "1c", 0.5, 0.5, 0], ["C", "1b", 0, 0, 0.5]], "relaxed_in": "r²SCAN", "starting_structure": "a calculated one from the Alexandria database"}, "values": {"sites": {"Y": {"Vzz_1e21_V_per_m2": -16.9, "asymmetry": 0.12}, "Ni": {"Vzz_1e21_V_per_m2": -5.99, "asymmetry": 0.0, "isotope": "61Ni", "quadrupole_coupling_size_MHz": 23.5, "highest_NQR_line_MHz": 11.7}, "Cu": {"Vzz_1e21_V_per_m2": -0.91, "asymmetry": 0.0, "Vzz_axis": "along c", "isotope": "63Cu", "quadrupole_coupling_size_MHz": 4.84, "highest_NQR_line_MHz": 2.42}, "C": {"Vzz_1e21_V_per_m2": -2.08, "asymmetry": 0.0}}}, "ground_state": {"method": "r²SCAN", "program": "our DFT code", "energy_above_hull_meV_per_atom": 57, "magnetic_order": "none"}, "notes_on_the_results": {"notes": ["By Löwdin's projections, Cu's d orbitals hold 9.74 electrons, and dxy + dx²−y² − (dxz + dyz)/2 − dz² is +0.03, with z along the axis of Vzz. These counts move charge from anions to cations, so they compare only between sites with like neighbours, and to about 0.03 electron. A positive imbalance makes Vzz more positive, but uneven p orbitals, which aren't counted, often outweigh it.", "At Y, Ni and C, a coarser mesh of k-points may change the gradient by up to a quarter, or by 0.04 × 10²¹ V/m² where it is small."]}, "run_times": {"this_property": ["Our DFT code, r²SCAN single point with electric field gradients, 2 runs (5 atoms): 17 s (1,944 k-points) and 27 s (4,320 k-points) on 4 vCPUs (AMD EPYC).", "Our DFT code, r²SCAN single point (5 atoms, 980 k-points): 17 s on 4 vCPUs (AMD EPYC).", "Together these used 4.1 vCPU-minutes."]}}